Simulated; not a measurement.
{"formula": "InHfSe2", "space_group": "R3m", "property": "Bader charges", "method": {"name": "r²SCAN+rVV10, with Bader's analysis of the density", "program": "our DFT code", "known_error": "In our tests on over 100 crystals, our DFT code's and VASP's mean charges of an element differed by 0.01 e in the median, and by about 0.3 e at most, in perchlorates, where our DFT code's match a calculation with all the electrons."}, "notes": ["A Bader charge is not an oxidation state: in a salt it's usually smaller, and in an alloy it also counts how the atoms share the space.", "Our own script averages the atoms' charges, and gives any maximum of the density on a bond between two like atoms of a non-metal or metalloid to those atoms.", "Electrons between the atoms, as in an electride, count as an atom's unless the density has a maximum there.", "The values leave out spin–orbit coupling."], "values": {"mean_charges_e": {"In": 0.37, "Hf": 1.95, "Se": -1.16}, "mean_basin_volumes_Å3": {"In": 30.5, "Hf": 13.2, "Se": 28.7}}, "structure": {"cell": {"a": 3.662, "c": 26.112}, "sites": [["In", "3a", 0, 0, 0], ["Hf", "3a", 0, 0, 0.1637], ["Se", "3a", 0, 0, 0.5591], ["Se", "3a", 0, 0, 0.7681]], "relaxed_in": "r²SCAN+rVV10", "starting_structure": "a calculated one from the Alexandria database"}, "ground_state": {"method": "r²SCAN+rVV10", "program": "our DFT code", "energy_above_hull_meV_per_atom": 90, "magnetic_order": "none"}, "run_times": {"this_property": ["Our DFT code, r²SCAN+rVV10 single point with Bader charges (4 atoms, 2,700 k-points): 36 s on 4 vCPUs (AMD EPYC)."]}}